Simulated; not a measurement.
{"formula": "TaNbWMn", "space_group": "F-43m", "property": "relaxed structure and formation energy", "method": {"name": "r²SCAN", "program": "dft", "known_error": "On magnetic metals in our tests, it missed measured formation enthalpies by 0.08 eV per atom and volumes by 2% on average. Its competing phases and elements may have used any of our builds. Put on one zero, their energies agreed within 0.13 meV per atom in nine of ten, but about one magnetic run in fifty ended in another state."}, "notes": ["A learned potential took the relaxation's first steps, and DFT finished it. No distortion of lower symmetry was looked for, except any that an order of spins or orbitals brings, so the crystal may be unstable against one.", "The values with spin–orbit coupling rest on a further run, with no atom moved and the spins started along c. All the others leave it out.", "The hull is built from a list of measured and predicted phases of these elements, in the same method. Most of those were relaxed by a learned potential and then loosely by DFT, which in a few left the potential's cell as it was.", "In our tests the cohesive energies of 22 transition metals missed by 0.4 eV per atom on average, and a compound carries its elements' errors in proportion.", "The states at the Fermi level are averaged over about 0.1 eV.", "Our list of phases has no other structure of this formula, so none was compared.", "r²SCAN can give a metal moments that are too large, or that the real one lacks, and can choose the wrong order."], "caution": "Some of these results are doubtful; see the notes after them.", "structure": {"cell": {"a": 6.313}, "sites": [["Ta", "4a", 0, 0, 0], ["Nb", "4b", 0.5, 0.5, 0.5], ["W", "4c", 0.25, 0.25, 0.25], ["Mn", "4d", 0.75, 0.75, 0.75]], "relaxed_in": "r²SCAN", "before_relaxation": {"source": "a calculated one from the Alexandria database", "space_group": "F-43m", "cell": {"a": 6.332}, "sites": [["Ta", "4a", 0, 0, 0], ["Nb", "4b", 0.5, 0.5, 0.5], ["W", "4c", 0.25, 0.25, 0.25], ["Mn", "4d", 0.75, 0.75, 0.75]]}}, "values": {"formation_energy_eV_per_atom": 0.018, "energy_above_hull_meV_per_atom": 113, "cohesive_energy_eV_per_atom": 6.38, "band_gap_eV": 0.0, "states_at_fermi_level_per_eV_per_atom": 0.42, "unenhanced_sommerfeld_coefficient_mJ_per_K2_per_mol_of_atoms": 0.98, "density_g_per_cm3": 13.53, "volume_Å3_per_atom": 15.72, "magnetic_order": "ferromagnetic", "kind_of_order_is_decided_in_this_method": false, "net_moment_μB_per_formula_unit": 0.69, "formation_energy_with_spin_orbit_eV_per_atom": 0.024, "band_gap_with_spin_orbit_eV": 0.0, "states_at_fermi_level_with_spin_orbit_per_eV_per_atom": 0.46, "dimensions_of_bonding": 3, "is_polar": false, "nearest_neighbours_Å": {"Nb–W": 2.73, "Ta–Mn": 2.73}, "neighbours": {"Ta": "4 Mn at 2.73 Å, 4 W at 2.73 Å and 6 Nb at 3.16 Å", "Nb": "4 W at 2.73 Å, 4 Mn at 2.73 Å and 6 Ta at 3.16 Å", "W": "4 Nb at 2.73 Å, 4 Ta at 2.73 Å and 6 Mn at 3.16 Å", "Mn": "4 Ta at 2.73 Å, 4 Nb at 2.73 Å and 6 W at 3.16 Å"}, "lowest_mixture_of_other_formulas": [{"formula": "TaMn", "space_group": "Pm-3m", "share_of_atoms": 0.5, "formation_energy_eV_per_atom": -0.131, "structure_is_by_analogy": true}, {"formula": "NbW", "space_group": "Fd-3m", "share_of_atoms": 0.5, "formation_energy_eV_per_atom": -0.058, "structure_is_from": "OQMD"}], "energy_above_that_mixture_meV_per_atom": 113}, "notes_on_the_results": {"notes": ["The formation energy is relative to bcc Ta, bcc Nb, bcc W and antiferromagnetic δ-Mn (lower in r²SCAN than its usual form).", "The magnetic order is undecided, since the lowest states are too close to rank with confidence."]}, "run_times": {"relaxation_and_ground_state": ["The learned potential PET-OMat, first guess at the structure, which DFT may not use (4 atoms): 5 s on 4 vCPUs (AMD EPYC).", "r²SCAN single point, 8 runs: from 4 s (4 atoms, 8×8×8 k-mesh, light settings) to 75 s (16 atoms, 128 k-points, spin-polarised, light settings) on 4 vCPUs (Intel Xeon), summing to 3.5 min.", "r²SCAN single point (8 atoms, 1,728 k-points, spin-polarised): 18 s on 16 vCPUs (Intel Xeon).", "r²SCAN relaxation, 2 runs (4 atoms, spin-polarised): 19 s (8×8×8 k-mesh, 7 steps) and 24 s (9×9×9 k-mesh, 4 steps) on 4 vCPUs (Intel Xeon).", "r²SCAN relaxation, 6 runs (spin-polarised): from 10 s (4 atoms, 15×15×15 k-mesh, 5 steps) to 63 s (8 atoms, 1,728 k-points, 4 steps) on 16 vCPUs (Intel Xeon), summing to 2.5 min.", "r²SCAN single point, 4 runs (spin-polarised, light settings): from 10 s (4 atoms, 432 k-points) to 1.9 min (8 atoms, 256 k-points) on 4 vCPUs (Intel Xeon), summing to 2.8 min.", "r²SCAN single point with band energies (4 atoms, 3,456 k-points, bands at 132 k-points, spin-polarised): 50 s on 4 vCPUs (Intel Xeon).", "r²SCAN single point with density of states (4 atoms, 13×13×13 k-mesh, spin-polarised): 12 s on 4 vCPUs (Intel Xeon).", "r²SCAN+SOC single point with density of states (4 atoms, 13×13×13 k-mesh): 41 s on 16 vCPUs (Intel Xeon).", "Together these used 89 vCPU-minutes."]}}